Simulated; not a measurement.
{"what": "the O 1s and Si 2p XPS lines at a defect", "defect": "interstitial H", "place": "5.6 Å into the amorphous SiO₂ from interface 1, strained Si₀.₅Ge₀.₅(001) under SiO₂", "stack": "SiO₂ on strained Si₀.₅Ge₀.₅(001)", "series": ["XPS lines: interstitial H beside site 153 in a stack of SiO₂ on Si(001) (model 3), and in stacks of the same bonding, by the channel's share of Ge", "XPS lines: interstitial H in a stack of SiO₂ on strained Si₀.₅Ge₀.₅(001), by its depth at interface 1, strained Si₀.₅Ge₀.₅(001) under SiO₂"], "model": "The clean cell has 208 atoms and is 10.9 × 10.9 Å in the plane. It repeats 18 Å of Si₀.₅Ge₀.₅ and 12 Å of amorphous SiO₂, with no vacuum. In the plane the Si₀.₅Ge₀.₅ has r²SCAN's lattice constant of Si (a = 5.444 Å). The alloy is ordered, but its atoms that bond to the film's anions are all Si, and so are those that bear H. Its band edges are those of a 16-atom cell, which in r²SCAN lay within 0.06 eV (about 10% of the gap) of the mean of six random 64-atom ones. The film is one small, fully bonded network of about 2.2 g/cm³, which stands in for the glass. The channel's atoms with one, two and three bonds to O number 2, 5 and 2 at interface 1, and 2, 5 and 0 at interface 2. The cell has the bonds of a model of SiO₂ on Si(001). That is one of 48 networks that were annealed by switching bonds under a model of springs, with six H atoms on chosen sorts of site. The learned potential PET-MAD relaxed the lowest, and r²SCAN chose among eight for a low energy, a clean gap, a small field in the channel and a usual density. The cell was aged until 47 anneals and pushes with PET-MAD proposed nothing that r²SCAN put 0.01 eV lower. r²SCAN then relaxed its atoms and its period. A real interface has many local structures, and this is only one. The disorder of so small a cell leaves a built-in field of about 0.5 V/nm in the film, in HSE06, which shifts its levels with depth.", "method": "XPS binding energies by ΔSCF in VASP 6.6.1, with plane waves to 420 eV and PAW potentials, in the screened hybrid HSE06, the meta-GGA r²SCAN and the GGA PBEsol, each self-consistent. A binding energy is the total energy with one core electron taken from one atom, less the ground state's, with the atoms held. The valence electrons relax about the hole. The hole is spherical and has no spin, and the other core electrons are frozen, so there are no multiplets, spin–orbit splittings, satellites or widths. The structures were relaxed beforehand in our DFT code's HSE06. The runs have the one k-point (¼, ¼, ¼). The electron leaves the cell, and the hole's periodic images are removed by this study's own solution of Komsa and Pasquarello's model, with the layers' calculated optical permittivities. That leaves a lone hole at its nearest interface, with the thick layer on each side going on for ever, and with any layer of under 8.5 Å between them as it is. No layer has free carriers. The defect has the lowest form that a search found near its site, from starts that were built by rule or proposed by learned potentials. It's named as it was built, and its bonds show what it became. Only a few of the added and near atoms have a hole. Most near ones were picked for a bond to an added atom or for the largest change of their potential in our DFT code, so they aren't typical. Each charge has the spin that a search for lower electronic states found in our DFT code, and keeps it with the hole. Of the charges that stayed at the defect, those given are up to three that HSE06 has lowest as the Fermi level crosses the gap of Si₀.₅Ge₀.₅, with the one at its top, and the neutral one of a bare O vacancy. None under −4 was tried, and those over +4 only for some impurities and added protons. The defect's own images are removed by that model too, with static permittivities, and its cell is lined up with the clean stack at the far atoms. The PAW files are Ge_d_GW, H, O and Si_GW. VASP's warning from BRMIX comes once, as a charged cell's run starts from neutral atoms' densities, and is harmless there. Where mixing didn't settle, a run went on by direct minimisation, and any error from FEXCP is that first try's.", "known_errors": "Against measurements, this study's HSE06 values (r²SCAN's at metals) were off on average by 0.32 eV (28.4%) in 55 shifts of atoms at interfaces or defects (with the right sign in 50 of the 51 of 0.3 eV or more), 0.33 eV (12.1%) in 16 shifts between layers (with the right sign in 16 of the 16 of 0.3 eV or more) and 0.42 eV (42% of a typical shift of 1 eV) in 38 lines counted from another element's or from a metal's Fermi level. Our marks are 25% with nine right signs in ten for each of the first two groups, and 0.5 eV for the third. By those, the first misses. Without GeO₂'s values, whose miss led us to change Ge's PAW file, the first group was 0.29 eV (26.6%) off, and the first misses. 49 more measured values have no calculated one. A measured peak's assignment to a bonding is itself often inferred, and some were measured on another shell, as Ga's and Ge's 3d. Of the shifts in the first two groups, O's 12 were 0.50 eV (32.1%) off; Si's 36 were 0.20 eV (10.8%) off. As a test of the frozen core, HSE06's shifts between gas molecules were set against all-electron ΔSCF in PySCF: O 1s was, on average over 15 shifts, 0.02 eV (1%) off; Si 2p was, on average over 5 shifts, 0.26 eV (12%) too large. In r²SCAN, a cell of twice the area moved six shifts in three clean stacks by up to 0.04 eV (4% of a shift of 1 eV), and a 4 × 4 mesh of k-points by up to 0.01. A shift between two layers includes this model's interface dipole. Its error can only be judged from the band offsets, which have the functional's own error too. In our DFT code's HSE06 its barrier for electrons from Si₀.₅Ge₀.₅ into amorphous SiO₂, as a mean over its interfaces, is 0.70 eV (23%) under one laboratory's measurement. Over this study's defects the size checks average 0.02, 0.03 and 0.07 eV at charges 0, ±1 and ±2 (about 9, 3 and 6% of the initial-state changes), though far-reaching forms have none. At ±3 and ±4, where few have one, the correction for the defect's images averages 0.4 eV (25%). No higher charge has one, so those are the least sure. ", "conventions": "A shift is positive where the binding energy is higher, and counts from a layer's mean line in the clean stack: O 1s from that of the amorphous SiO₂ and Si 2p from that of the Si₀.₅Ge₀.₅. A mean line is that of the layer's regular inner atoms, with their mean initial state and the mean screening of up to three of them. A shift's initial-state part is that of the core's Kohn–Sham level in the ground state, and its final-state part is the rest, which comes from how the hole is screened. Each binding energy is calculated as a difference from the same line in a gas, and put on an absolute scale by the measured O 1s at 539.9 eV in H₂O (as given in Huang, J. Chem. Theory Comput., 20, 7990, 2024) and Si 2p at 107.3 eV in SiH₄ (as given in Ozaki, arXiv:1607.05544, 2016). A shift uses no measured value. The valence edge of Si₀.₅Ge₀.₅ is its bulk's, at the layer's middle in the clean stack, in each functional's own bands, and a crystal's includes spin–orbit coupling. Its distance from this cell's last filled level is our DFT code's, with r²SCAN's for PBEsol. A measurement from the Fermi level is higher by that level's height over the edge. An IAO charge is an atom's charge in our DFT code's intrinsic atomic orbitals, in HSE06, without the hole. Atoms keep their numbers in the clean stack. A depth counts from the plane that divides two layers, which an interface's own atoms can lie on either side of. Both interfaces are strained Si₀.₅Ge₀.₅(001) under SiO₂. Added atoms follow the last. A change is an atom's binding energy with the defect, less its own in the clean stack. Places in Å count from the defect's centre, with z across the layers. A size check is what a cell of twice the area, relaxed again, would add to a line's initial-state part, going by the potential at that atom in our DFT code's HSE06. The values don't include it.", "mean_lines_of_the_clean_stack": [{"line": "Si 2p", "layer": "Si₀.₅Ge₀.₅", "inner_atoms": 36, "of_which_a_hole_counts_in_the_mean": 1, "shift_eV": "the zero", "Si 2p binding energy from the valence edge of Si₀.₅Ge₀.₅, eV": {"HSE06": 99.67, "r²SCAN": 99.78, "PBEsol": 100.07}, "standard_deviation_of_their_initial_state_shifts_in_PBEsol_eV": 0.07, "slope_of_the_layer's_initial_state_shifts_along_z_in_PBEsol_eV_per_nm": -0.03, "part of the line that is screening by the other layers, in the continuum model, eV": 0.02}, {"line": "Si 2p", "layer": "amorphous SiO₂", "inner_atoms": 17, "of_which_a_hole_counts_in_the_mean": 3, "shift_eV": {"HSE06": 4.2, "r²SCAN": 4.3, "PBEsol": 3.9}, "Si 2p binding energy from the valence edge of Si₀.₅Ge₀.₅, eV": {"HSE06": 103.86, "r²SCAN": 104.08, "PBEsol": 103.98}, "standard_deviation_of_their_initial_state_shifts_in_PBEsol_eV": 0.23, "slope_of_the_layer's_initial_state_shifts_along_z_in_PBEsol_eV_per_nm": 0.69, "part of the line that is screening by the other layers, in the continuum model, eV": -0.24}, {"line": "O 1s", "layer": "amorphous SiO₂", "inner_atoms": 28, "of_which_a_hole_counts_in_the_mean": 3, "shift_eV": "the zero", "O 1s binding energy from the valence edge of Si₀.₅Ge₀.₅, eV": {"HSE06": 532.85, "r²SCAN": 533.13, "PBEsol": 533.27}, "standard_deviation_of_their_initial_state_shifts_in_PBEsol_eV": 0.15, "slope_of_the_layer's_initial_state_shifts_along_z_in_PBEsol_eV_per_nm": 0.69, "part of the line that is screening by the other layers, in the continuum model, eV": -0.24}], "the_same_atoms_in_the_clean_stack": [{"atom": "O198", "place": "4.2 Å into the amorphous SiO₂ from interface 1", "bonds_angstrom": {"Si117": 1.609, "Si137": 1.611}, "bond_angles_degrees": [147], "iao_charge": -0.93, "O 1s shift, eV": {"HSE06": -0.23, "r²SCAN": -0.23, "PBEsol": -0.24}, "parts_of_PBEsol's_shift_eV": {"initial_state": -0.11, "final_state": -0.13}}, {"atom": "Si135", "place": "3.0 Å into the amorphous SiO₂ from interface 1", "bonds_angstrom": {"O169": 1.604, "O172": 1.611, "O174": 1.623, "O206": 1.624}, "iao_charge": 1.84, "Si 2p shift, eV": {"HSE06": 3.86, "r²SCAN": 3.96, "PBEsol": 3.56}, "parts_of_PBEsol's_shift_eV": {"initial_state": 1.36, "final_state": 2.2}}, {"atom": "O169", "place": "3.6 Å into the amorphous SiO₂ from interface 1", "bonds_angstrom": {"Si122": 1.597, "Si135": 1.604}, "bond_angles_degrees": [165], "iao_charge": -0.93, "O 1s shift, eV": {"HSE06": -0.01, "r²SCAN": 0.0, "PBEsol": -0.02}, "parts_of_PBEsol's_shift_eV": {"initial_state": 0.02, "final_state": -0.04}}], "with_the_defect": [{"charge": "+1", "net_spin_moment_mu_B": 0, "Fermi levels at which our DFT code's HSE06 has it lowest of the charges that stayed at the defect, in eV over the valence edge of Si₀.₅Ge₀.₅ where that layer comes nearest, in a gap of 0.74 eV": [0.0, 0.45], "place": "4.8 Å into the amorphous SiO₂ from interface 1", "new_bonds_angstrom": {"O198–H209": 1.05}, "atoms_with_a_hole": [{"atom": "O198", "which": "bonded to the added H", "place": "4.2 Å into the amorphous SiO₂ from interface 1", "bonds_angstrom": {"H209": 1.049, "Si117": 1.723, "Si137": 1.725}, "bond_angles_degrees": [106, 115, 139], "iao_charge": -0.79, "O 1s shift, eV": {"HSE06": 2.91, "r²SCAN": 2.87, "PBEsol": 2.67}, "parts_of_PBEsol's_shift_eV": {"initial_state": 2.83, "final_state": -0.16}, "change_eV": {"HSE06": 3.15, "r²SCAN": 3.1, "PBEsol": 2.91}, "parts_of_PBEsol's_change_eV": {"initial_state": 2.94, "final_state": -0.03}, "size_check_eV": 0.0}, {"atom": "Si135", "which": "4.8 Å from the defect's centre", "place": "3.0 Å into the amorphous SiO₂ from interface 1", "bonds_angstrom": {"O169": 1.597, "O172": 1.611, "O174": 1.613, "O206": 1.647}, "iao_charge": 1.84, "Si 2p shift, eV": {"HSE06": 4.55, "r²SCAN": 4.63, "PBEsol": 4.17}, "parts_of_PBEsol's_shift_eV": {"initial_state": 2.0, "final_state": 2.17}, "change_eV": {"HSE06": 0.69, "r²SCAN": 0.68, "PBEsol": 0.62}, "parts_of_PBEsol's_change_eV": {"initial_state": 0.64, "final_state": -0.02}, "size_check_eV": 0.0}, {"atom": "O169", "which": "5.5 Å from the defect's centre", "place": "3.6 Å into the amorphous SiO₂ from interface 1", "bonds_angstrom": {"Si135": 1.597, "Si122": 1.6}, "bond_angles_degrees": [164], "iao_charge": -0.92, "O 1s shift, eV": {"HSE06": 0.52, "r²SCAN": 0.52, "PBEsol": 0.45}, "parts_of_PBEsol's_shift_eV": {"initial_state": 0.49, "final_state": -0.04}, "change_eV": {"HSE06": 0.53, "r²SCAN": 0.52, "PBEsol": 0.47}, "parts_of_PBEsol's_change_eV": {"initial_state": 0.47, "final_state": 0.0}, "size_check_eV": 0.01}], "near_atoms_angstrom": {"H209": [0.0, 0.0, 0.0], "O198": [0.69, 0.57, -0.54], "O168": [-1.12, -0.59, 0.62], "Si117": [-0.22, 1.71, -1.45], "O183": [-1.7, 1.26, -1.03], "Si137": [2.34, 0.1, -0.34], "Si126": [-2.42, 0.1, -0.15], "Si119": [-0.78, -0.86, 2.22], "O193": [2.24, -1.44, 0.11], "O180": [0.62, -1.64, 2.14], "O164": [-0.63, 0.58, 2.87], "Si132": [1.49, -2.52, 1.1], "O153": [2.92, 0.99, 0.86], "O206": [0.27, 3.15, -0.95], "O200": [0.02, 1.53, -3.01], "O166": [-3.1, -1.08, -0.99], "O201": [2.91, 0.41, -1.79], "Si135": [0.95, 4.39, -1.79], "O169": [2.34, 4.87, -1.17]}, "PBEsol's initial-state changes of the near atoms' lines, with no hole, eV": {"O198 1s": 2.94, "O168 1s": 1.86, "Si117 2p": 1.44, "O183 1s": 1.28, "Si137 2p": 1.37, "Si126 2p": 1.24, "Si119 2p": 1.11, "O193 1s": 1.09, "O180 1s": 0.95, "O164 1s": 0.8, "Si132 2p": 0.84, "O153 1s": 1.02, "O206 1s": 1.05, "O200 1s": 0.92, "O166 1s": 0.92, "O201 1s": 0.92}}, {"charge": "−1", "net_spin_moment_mu_B": 0, "Fermi levels at which our DFT code's HSE06 has it lowest of the charges that stayed at the defect, in eV over the valence edge of Si₀.₅Ge₀.₅ where that layer comes nearest, in a gap of 0.74 eV": [0.45, 0.74], "place": "4.5 Å into the amorphous SiO₂ from interface 1", "new_bonds_angstrom": {"Si135–H209": 1.5}, "atoms_with_a_hole": [{"atom": "O198", "which": "3.0 Å from the defect's centre", "place": "4.2 Å into the amorphous SiO₂ from interface 1", "bonds_angstrom": {"Si137": 1.605, "Si117": 1.636}, "bond_angles_degrees": [150], "iao_charge": -0.93, "O 1s shift, eV": {"HSE06": -1.1, "r²SCAN": -1.08, "PBEsol": -1.04}, "parts_of_PBEsol's_shift_eV": {"initial_state": -0.83, "final_state": -0.21}, "change_eV": {"HSE06": -0.87, "r²SCAN": -0.85, "PBEsol": -0.8}, "parts_of_PBEsol's_change_eV": {"initial_state": -0.71, "final_state": -0.09}, "size_check_eV": 0.01}, {"atom": "Si135", "which": "bonded to the added H", "place": "3.3 Å into the amorphous SiO₂ from interface 1", "bonds_angstrom": {"H209": 1.495, "O172": 1.675, "O174": 1.714, "O169": 1.746, "O206": 1.756}, "iao_charge": 1.53, "Si 2p shift, eV": {"HSE06": 1.73, "r²SCAN": 1.87, "PBEsol": 1.57}, "parts_of_PBEsol's_shift_eV": {"initial_state": -0.39, "final_state": 1.96}, "change_eV": {"HSE06": -2.13, "r²SCAN": -2.08, "PBEsol": -1.99}, "parts_of_PBEsol's_change_eV": {"initial_state": -1.76, "final_state": -0.23}, "size_check_eV": 0.01}, {"atom": "O169", "which": "2.3 Å from the defect's centre", "place": "3.1 Å into the amorphous SiO₂ from interface 1", "bonds_angstrom": {"Si122": 1.566, "Si135": 1.746}, "bond_angles_degrees": [136], "iao_charge": -0.94, "O 1s shift, eV": {"HSE06": -2.71, "r²SCAN": -2.67, "PBEsol": -2.54}, "parts_of_PBEsol's_shift_eV": {"initial_state": -2.2, "final_state": -0.34}, "change_eV": {"HSE06": -2.7, "r²SCAN": -2.67, "PBEsol": -2.53}, "parts_of_PBEsol's_change_eV": {"initial_state": -2.22, "final_state": -0.31}, "size_check_eV": 0.0}], "near_atoms_angstrom": {"H209": [0.0, 0.0, 0.0], "Si135": [-0.6, 0.6, -1.23], "O206": [-1.96, -0.48, -1.03], "O169": [0.8, 1.64, -1.36], "O172": [-1.62, 1.93, -1.22], "O174": [-0.25, -0.03, -2.79], "Si122": [2.26, 1.64, -0.79], "O198": [-0.86, -2.83, -0.3], "O179": [2.99, 0.18, -0.72], "Si117": [-1.94, -2.04, -1.24], "O163": [0.86, 1.26, 2.71], "O153": [1.35, -2.61, 1.11], "O149": [2.34, 2.23, 0.73], "Si137": [0.62, -3.42, -0.09], "O143": [-0.87, -0.77, 3.47], "Si140": [0.57, -0.02, 3.65], "Si141": [1.79, 2.51, 2.2]}, "PBEsol's initial-state changes of the near atoms' lines, with no hole, eV": {"Si135 2p": -1.76, "O206 1s": -2.2, "O169 1s": -2.22, "O172 1s": -1.55, "O174 1s": -1.37, "Si122 2p": -1.22, "O198 1s": -0.71, "O179 1s": -0.75, "Si117 2p": -1.28, "O163 1s": -0.49, "O153 1s": -0.49, "O149 1s": -0.71, "Si137 2p": -0.49, "O143 1s": -0.38, "Si140 2p": -0.38, "Si141 2p": -0.51}}], "agreement_of_the_functionals_on_the_changes": {"margin": 0.1, "all methods": {"on_each_atom's_sign": {"agree": 6, "disagree": 0}, "on_each_pair's_order": {"agree": 15, "disagree": 0}}, "r²SCAN against HSE06": {"on_each_atom's_sign": {"agree": 6, "disagree": 0}, "on_each_pair's_order": {"agree": 15, "disagree": 0}, "mean_difference": 0.005, "mean_absolute_difference_as_percent_of_the_mean_size": 1.7, "mean_absolute_difference_in_changes_between_atoms_as_percent_of_their_mean_size": 1.7}, "PBEsol against HSE06": {"on_each_atom's_sign": {"agree": 6, "disagree": 0}, "on_each_pair's_order": {"agree": 15, "disagree": 0}, "mean_difference": 0.00167, "mean_absolute_difference_as_percent_of_the_mean_size": 7.4, "mean_absolute_difference_in_changes_between_atoms_as_percent_of_their_mean_size": 7.2}}, "median minutes for one hole on 32 CPUs, with each functional starting from the last one's orbitals": {"PBEsol": 3.8, "r²SCAN": 4.7, "HSE06": 26.1}, "run_times": ["single points of the ground state in VASP, in PBEsol, then r²SCAN, then HSE06, 3 runs (208 to 209 atoms): 1,834 to 3,004 s each on 32 vCPUs (AMD EPYC, Intel Xeon).", "single points with a core hole in VASP, in PBEsol, then r²SCAN, then HSE06, 16 runs (208 to 209 atoms): 1,538 to 2,928 s each on 32 vCPUs (AMD EPYC, Intel Xeon)."]}